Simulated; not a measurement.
{"formula": "SnTa2O6", "space_group": "C2/c", "property": "barrier to an ion's migration", "of": {"ion": "O", "charge": -2, "mechanism": "vacancy", "path": "the easiest"}, "method": {"name": "HSE06 in a supercell, on paths from nudged elastic bands in the learned potential PET-MAD", "program": "The DFT code, with UPET 0.3.1 and ASE 3.30 for the paths", "known_error": "In our tests on 21 barriers of charged defects in insulators, nearly all of them vacancies, HSE06 missed the measured one by 0.16 eV on average and was too low in 17, where r²SCAN missed by 0.13 eV."}, "notes": ["The barrier is the least energy, above the lowest form of one isolated vacancy, at which the hops that were found join into an endless path. The energy to make the vacancy, its binding to other defects, and zero-point motion are left out.", "The supercell has 108 atoms and repeats every 11.1 Å, with the crystal's lattice held. The vacancy is made by removing O²⁻, against a uniform background charge, so no polaron goes with it. The lattice is r²SCAN's, and HSE06's own could give another barrier. The potential has no notion of charge, so its own energies may be those of another charge.", "The potential's own values and the size corrections come from structures that the learned potential PET-MAD relaxed and DFT didn't. The potential was trained on r²SCAN, and has no notion of charge.", "Each energy has its own size correction, for the strain between the defect and its periodic copies, which the potential finds in a cell of 324 atoms.", "HSE06 samples the supercell's whole zone with one special k-point.", "The limiting hop is that of DFT's path, and needn't be the one that sets the potential's own barrier.", "An element's sites are numbered in the order in which the structure lists them.", "Fixed settings of the search for hops, unless a run says otherwise: BFGS relaxes the defect's forms to 0.015 eV/Å or for 150 steps, whichever comes first. A band starts with 5 to 9 images between its ends, and has springs of 1 eV/Å² and the improved tangent. FIRE moves it to 0.3 eV/Å or for 25 steps, and then, with its top image climbing and looser limits for the others, to 0.04 eV/Å or for 80 steps. A band that passes a resting place is split there. A top image that hasn't settled is then moved on its own, by BFGS. A hop is given up if its ends relax to other places, if over 0.12 eV/Å is left on its top image, or if an atom jumps over 2.2 Å between images. In a larger cell BFGS relaxes each form and saddle to 0.01 eV/Å or for 110 steps, with a saddle kept from moving along its band. Any band still running 120 minutes into the search is stopped, and so is any relaxation at 180 minutes.", "Fixed settings of DFT's correction of a hop: it takes up to 10 quasi-Newton steps, which start from the potential's force constants and move no atom over 0.2 Å. They end once the next is predicted to change the energy by under 0.02 eV, or 0.06 after the last that is allowed, and that change is added. A saddle whose first forces reach 0.15 eV/Å (rms) is also tested by a step off it, if any step is left. HSE06 takes its own such steps after the semilocal functional's, from that one's geometry and force constants wherever it has settled the cell.", "The values leave out spin–orbit coupling.", "The remaining notes are on the crystal's structure and ground state.", "The gap in r²SCAN is typically 20 to 30% too narrow, by our tests."], "caution": "Some of these results are doubtful; see the notes after them.", "structure": {"cell": {"a": 17.264, "b": 4.87, "c": 5.556, "beta": 91.38}, "sites": [["Sn", "4e", 0, 0.2289, 0.25], ["Ta", "8f", 0.1699, 0.2434, 0.6635], ["O", "8f", 0.073, 0.08, 0.5945], ["O", "8f", 0.1442, 0.4594, 0.928], ["O", "8f", 0.2188, 0.062, 0.3515]], "relaxed_in": "r²SCAN", "starting_structure": "a calculated one from the Materials Project"}, "values": {"barrier_eV": 1.13, "path_crosses_the_crystal": "along c", "hops_calculated_in_DFT": [{"between": "O1 and O2", "length_Å": 2.73, "saddle_above_the_lowest_form_eV": 1.01}, {"between": "O1 and O2", "length_Å": 2.87, "saddle_above_the_lowest_form_eV": 1.13}, {"between": "O1 and O1", "length_Å": 2.89, "direction": "in the bc plane", "saddle_above_the_lowest_form_eV": 1.15}], "energy_above_the_lowest_form_eV": {"O1": 0.0, "O2": 0.4}, "neighbours_of_the_moving_ion": {"at_the_limiting_saddle": "1 Ta at 1.79 Å and 3 O at 2.62 to 2.72 Å", "nearest_other_atom_there": "Sn at 2.84 Å", "nearest_Ta_there_had_they_not_moved": "1.48 Å", "nearest_Ta_when_it_is_on_its_lattice_site": "2 at 1.87 to 1.99 Å"}, "size_correction_in_the_barrier_eV": 0.0, "by_the_learned_potential_alone": {"barrier_eV": 1.13, "energies_along_the_limiting_hop_without_size_correction_eV": [0.0, 0.41, 0.97, 1.17, 0.88, 0.44, 0.26], "limiting_hop_bows_by_Å": 0.3}}, "ground_state": {"method": "r²SCAN", "program": "dft", "energy_above_hull_meV_per_atom": 0, "magnetic_order": "none"}, "notes_on_the_results": {"notes": ["As the potential relaxes it, without DFT, the vacancy is lowest at O1. It is 0.32 eV higher at O2 and 0.78 eV higher at O3.", "For comparison, r²SCAN by the DFT code puts the limiting saddle 1.13 eV above the same form of the vacancy, with the same correction for the cell's size, where HSE06 has 1.13.", "On the vacancy as r²SCAN had relaxed it, HSE06 found forces of 0.16 eV/Å (rms), and took 1 step, which moved atoms by up to 0.03 Å. On the saddle as r²SCAN had relaxed it, HSE06 found forces of 0.16 eV/Å (rms), and took 1 step, which moved atoms by up to 0.03 Å.", "HSE06's barrier was sought only for the easiest path. In the semilocal functional, the easiest path takes 1.10 eV, and joining hops into one network in all three directions takes 2.00 eV, by a calculation that rests partly on structures which only the potential relaxed.", "In the supercell the potential has 1.11 eV for the saddle that limits its own easiest path, and on the same structures, with no atom moved, a second potential, PET-OMat, has 0.88 eV.", "The search follows a limited number of forms and hops, and can miss a lower path. Of 22 candidate hops, 15 were followed to a saddle.", "The remaining notes are on the crystal's structure and ground state.", "The crystal's relaxation began in space group Cc with 18 atoms in the primitive cell, and ended within 0.03 Å of the higher symmetry of space group C2/c."]}, "run_times": {"this_property": ["HSE06 single point, 15 runs: from 9 s (18 atoms, 25 k-points) to 2.1 min (107 atoms, 1 k-point, charged cell) on 16 vCPUs (AMD EPYC), summing to 21 min.", "r²SCAN single point, 11 runs: from 9 s (18 atoms, 25 k-points) to 94 s (107 atoms, 1 k-point, charged cell) on 4 vCPUs, summing to 11 min.", "The learned potential PET-MAD, relaxations and nudged elastic bands for a vacancy's hops (107 atoms, at least 15 paths, minima and saddles relaxed again with 323 atoms): 47 min on 16 vCPUs (AMD EPYC).", "The learned potential PET-MAD, finite-difference Hessian to precondition DFT's steps, 5 runs (107 atoms): 2.2 to 2.8 min each on 4 vCPUs (AMD EPYC), summing to 13 min.", "Together these used 20 vCPU-hours."]}}